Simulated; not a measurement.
{"formula": "C30H30N2O16Y2", "space_group": "P-1", "property": "orbital make-up of the electronic states", "method": {"name": "r²SCAN+rVV10, with Löwdin's projections of the states", "program": "our DFT code", "known_error": "In our tests on 61 crystals, our DFT code and VASP agreed within 0.05 eV on a centre and 1 point on a share nine times in ten, but another choice of orbitals often changes a share by 10 to 60% of itself, and typically moves a centre by 0.1 eV, or by 0.3 for an early metal's d and 0.7 for a metal's p."}, "notes": ["Our DFT code projects the states on free atoms' orbitals, made orthogonal by Löwdin's method, and our own script averages over energy, so counts and shares are approximate.", "A shell's centre is the mean energy of the middle 80% of its filled states, over all its element's atoms, and its marks are the means around their 10% and 90% points. Its count includes its share of the bonds, so a formally empty shell has one too.", "What a shell has below the lowest energy that is counted, as in the 2s bands of N, O and F, is left out, so its count can be short.", "Energies are from the valence-band top, and states are counted down to −12 eV. A shell may have gaps between its marks, so its centre is a mean and needn't be a level. Weight in a distant band can pull a mark far out, and the centre too.", "The shares of the highest filled and the lowest empty state are means over any states that are degenerate with them. Those within 0.3 eV can differ, since a flatter band nearby can outweigh that state.", "The rest of the states lies in shells that aren't named, such as most elements' outer s, or in no orbital, as between the atoms. Most metals' empty p shells aren't projected on, so their neighbours' counts and shares take in part of that weight.", "The d shell of Y is wide enough to take in part of the neighbours' states, so its weight in the filled states can be too high.", "The remaining notes are on the crystal's structure and ground state.", "The gap in r²SCAN+rVV10 is typically 20 to 30% too narrow, by our tests."], "caution": "The crystal's structure or ground state is in some doubt; see the notes after the results.", "values": {"filled_shells": {"N 2p": {"electrons_per_atom": 2.9, "centre_eV": -3.91, "lower_mark_eV": -7.1, "upper_mark_eV": -0.1}, "H 1s": {"electrons_per_atom": 0.6, "centre_eV": -5.05, "lower_mark_eV": -8.6, "upper_mark_eV": -2.1}, "Y 4d": {"electrons_per_atom": 1.1, "centre_eV": -3.4, "lower_mark_eV": -6.7, "upper_mark_eV": -0.7}, "C 2p": {"electrons_per_atom": 2.6, "centre_eV": -4.47, "lower_mark_eV": -8.8, "upper_mark_eV": -0.7}, "O 2p": {"electrons_per_atom": 4.7, "centre_eV": -2.81, "lower_mark_eV": -6.7, "upper_mark_eV": -0.5}}, "shares_within_0.3_eV_of_the_valence_band_top_percent": {"C 2p": 32, "O 2p": 30, "N 2p": 28, "H 1s": 9, "the rest": 1}, "shares_within_0.3_eV_of_the_conduction_band_bottom_percent": {"C 2p": 74, "O 2p": 20, "Y 4d": 1, "H 1s": 1, "the rest": 3}, "shares_of_the_highest_filled_state_percent": {"N 2p": 38, "C 2p": 26, "O 2p": 22, "H 1s": 12, "the rest": 1}, "shares_of_the_lowest_empty_state_percent": {"C 2p": 74, "O 2p": 20, "Y 4d": 1, "H 1s": 1, "the rest": 4}}, "structure": {"cell": {"a": 8.499, "b": 10.203, "c": 10.746, "alpha": 61.94, "beta": 71.1, "gamma": 83.46}, "sites": [["N", "2i", 0.1219, 0.2252, 0.2925], ["H", "2i", 0.0883, 0.91, 0.5524], ["H", "2i", 0.0337, 0.7728, 0.5118], ["H", "2i", 0.0346, 0.3321, 0.8877], ["H", "2i", 0.0565, 0.1516, 0.1632], ["H", "2i", 0.0747, 0.4141, 0.6118], ["H", "2i", 0.1279, 0.7202, 0.6521], ["H", "2i", 0.1396, 0.1626, 0.7333], ["H", "2i", 0.1657, 0.0224, 0.2833], ["H", "2i", 0.2502, 0.6211, 0.9815], ["H", "2i", 0.2301, 0.4197, 0.6612], ["H", "2i", 0.2972, 0.9706, 0.8894], ["H", "2i", 0.2733, 0.1806, 0.1208], ["H", "2i", 0.3475, 0.3397, 0.175], ["H", "2i", 0.4688, 0.739, 0.6964], ["H", "2i", 0.5188, 0.9446, 0.7448], ["Y", "2i", 0.3688, 0.5653, 0.3411], ["C", "2i", 0.0415, 0.7962, 0.5986], ["C", "2i", 0.0173, 0.4063, 0.9364], ["C", "2i", 0.0791, 0.0911, 0.85], ["C", "2i", 0.0886, 0.892, 0.0862], ["C", "2i", 0.1405, 0.5691, 0.9894], ["C", "2i", 0.1576, 0.4744, 0.9258], ["C", "2i", 0.167, 0.9841, 0.9362], ["C", "2i", 0.1826, 0.7714, 0.1749], ["C", "2i", 0.1562, 0.14, 0.2105], ["C", "2i", 0.2323, 0.3249, 0.2652], ["C", "2i", 0.3258, 0.4449, 0.8473], ["C", "2i", 0.4478, 0.7637, 0.4409], ["C", "2i", 0.4844, 0.8533, 0.6107], ["C", "2i", 0.4757, 0.8852, 0.472], ["C", "2i", 0.5099, 0.9676, 0.6382], ["O", "2i", 0.1115, 0.6887, 0.3124], ["O", "2i", 0.1821, 0.4664, 0.5789], ["O", "2i", 0.2092, 0.398, 0.3348], ["O", "2i", 0.33, 0.7507, 0.1131], ["O", "2i", 0.3398, 0.3639, 0.7833], ["O", "2i", 0.3859, 0.7954, 0.3392], ["O", "2i", 0.4529, 0.502, 0.8423], ["O", "2i", 0.4845, 0.6313, 0.517]], "relaxed_in": "r²SCAN+rVV10", "starting_structure": "a measured one from the Crystallography Open Database"}, "ground_state": {"method": "r²SCAN+rVV10", "program": "our DFT code", "energy_above_hull_meV_per_atom": 147, "magnetic_order": "none"}, "notes_on_the_results": {"notes": ["The remaining notes are on the crystal's structure and ground state.", "Its volume ends 6% smaller than in the measured structure from which it began."]}, "run_times": {"this_property": ["Our DFT code, r²SCAN+rVV10 single point with density of states (80 atoms, 3×3×3 k-mesh, 294-point k-mesh for the density of states): 4.6 min on 16 vCPUs (AMD EPYC)."]}}